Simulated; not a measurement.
{"formula": "Ba2FePdO6", "space_group": "Fm-3m", "property": "magnetic moments under pressure", "method": {"name": "r²SCAN+U (U = 2.5 eV on Fe), from cells of slightly less and more volume with the shape and atoms relaxed, at 0 K", "program": "dft", "known_error": "In our tests of r²SCAN on three strongly magnetic metals, the net moment's fall with pressure was within 12% of the measured one in two of them, but three times too small in YFe₂, and in 29 crystals whose d ln m/d ln V was 1 or more, another meta-GGA found no magnetic order in half, and typically differed by a factor of two in the rest."}, "notes": ["The remaining notes are on the crystal's structure and ground state.", "r²SCAN+U can choose the wrong magnetic order, or give one to a crystal that really has none."], "caution": "The crystal's structure or ground state is in some doubt; see the notes after the results.", "values": {"log_moment_slope_with_log_volume": 0.14, "hydrostatic_bulk_modulus_GPa": 153}, "structure": {"cell": {"a": 8.03}, "sites": [["Ba", "8c", 0.25, 0.25, 0.25], ["Fe", "4a", 0, 0, 0], ["Pd", "4b", 0.5, 0.5, 0.5], ["O", "24e", 0.2492, 0, 0]], "relaxed_in": "r²SCAN+U (U = 2.5 eV on Fe)", "starting_structure": "a calculated one from the Alexandria database"}, "ground_state": {"method": "r²SCAN+U", "program": "dft", "energy_above_hull_meV_per_atom": 78, "magnetic_order": "antiferromagnetic"}, "notes_on_the_results": {"notes": ["With 2% less and more volume (steps of 0.02 in ln V), and the shape and atoms relaxed, in the same magnetic order, the pressure changes by +3.20 and −2.91 GPa, which is a bulk modulus of 153 GPa.", "The integral of the spin density's size, which is 0.50 μB per atom, changes by −0.32% when squeezed and by +0.22% when stretched, so d ln m/d ln V is 0.14.", "The remaining notes are on the crystal's structure and ground state.", "The Pd ions lie on a symmetry axis and, by a rough count from the net moment, may have their d level partly filled. Uniform strains that split it led to no clearly lower state, but no run started from a Jahn–Teller distortion that alternates from ion to ion. So r²SCAN+U could have missed a gap that needs such a distortion, or an order of the orbitals or charges.", "The crystal comes out as a metal with its U, which suits insulators: a U favours moments, and an order of charges or orbitals that would open a gap can be missed."]}, "run_times": {"this_property": ["r²SCAN+U relaxation in a fixed cell, 5 runs (20 atoms, 392 k-points, spin-polarised): from 40 s (2 steps) to 91 s (3 steps) on 16 vCPUs (AMD EPYC), summing to 4.9 min."]}}